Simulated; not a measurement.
{"formula": "ZnTi3N2", "space_group": "P6_3/mmc", "property": "Bader charges", "method": {"name": "r²SCAN, with Bader's analysis of the density", "program": "our DFT code", "known_error": "In our tests on over 100 crystals, our DFT code's and VASP's mean charges of an element differed by 0.01 e in the median, and by about 0.3 e at most, in perchlorates, where our DFT code's match a calculation with all the electrons."}, "notes": ["Sites are numbered by element in the order of the structure's list, and are given only where an element's atoms differ by 0.05 e or more.", "A Bader charge is not an oxidation state: in a salt it's usually smaller, and in an alloy it also counts how the atoms share the space.", "Our own script averages the atoms' charges, and gives any maximum of the density on a bond between two like atoms of a non-metal or metalloid to those atoms.", "Electrons between the atoms, as in an electride, count as an atom's unless the density has a maximum there."], "values": {"mean_charges_e": {"Zn": -0.95, "Ti": 1.56, "N": -1.87}, "charges_of_unlike_sites_e": {"Ti1": 1.7, "Ti2": 1.49}, "mean_basin_volumes_Å3": {"Zn": 20.7, "Ti": 9.3, "N": 11.3}}, "structure": {"cell": {"a": 3.024, "c": 17.977}, "sites": [["Zn", "2b", 0, 0, 0.25], ["Ti", "2a", 0, 0, 0], ["Ti", "4f", "1/3", "2/3", 0.1281], ["N", "4f", "1/3", "2/3", 0.5699]], "relaxed_in": "r²SCAN", "starting_structure": "a calculated one, made by putting other elements into a structure from the Materials Project or the Crystallography Open Database and relaxing it with the learned potential PET-OMat"}, "ground_state": {"method": "r²SCAN", "program": "our DFT code", "energy_above_hull_meV_per_atom": 43, "magnetic_order": "none"}, "run_times": {"this_property": ["Our DFT code, r²SCAN single point with Bader charges (12 atoms, 768 k-points): 15 s on 4 vCPUs (AMD EPYC)."]}}